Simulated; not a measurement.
{"material": "amorphous Hf₅₅Al₄₅ oxide", "family": "optical oxide films and glasses", "design": {"base": "Hf", "second": "Al", "second_percent": 45, "third": null, "third_percent": 0, "fourth": null, "fourth_percent": 0}, "nominal_atomic_percent": {"Al": 16.22, "Hf": 19.82, "O": 63.96}, "method": "One cell of this glass, which learned potentials quenched from the melt and DFT then relaxed. One cell's values scatter about the glass's. Springs kept the hot anions from pairing. So fast a quench leaves more disorder than a real glass has, and the composition may really crystallise or unmix. VASP then calculated the cells in r²SCAN+rVV10 at one k-point, without spin. A cell counts as relaxed if no force is over 0.15 eV/Å. A learned potential proposes how the ions follow a strain or a field, and directions in which it slides are pinned. That can leave one cell's modulus a fifth too high. The moduli are Voigt's averages, an upper bound. Neighbours are counted within 1.32 times the cation's usual distance to its three nearest anions, and their means are over the cations. The mean bond length averages each kind of bond's median. The formation energy is from the elements' crystals and molecules, whose runs had their own cutoff and k-meshes, with no correction. The electrons' responses are plain r²SCAN's. The spectrum is of independent electrons on a finer mesh, with the empty bands raised by HSE06's shift. Tauc's line is fitted where α is 30,000 to 200,000 per cm, and no gap is given where it ends well below the cells' lowest transitions. The index is at 633 nm, from ε∞ in a finite field, with that spectrum's dispersion.", "check_against_measurements": {"summary": "Against measurements on dense films and bulk glasses of oxides and oxynitrides, this method's mean error, and its root-mean-square error in a change, were: density 1% low and 5% (45 cases); Young's modulus 18% low and 21% (29 cases); index 1% high and 3% (34 cases); dielectric constant κ 3% low and 37% (76 cases); Tauc gap 13% low and 23% (31 cases, and 1 with no value). Over amorphous materials of all sorts, they were 1% high and 2% for 50 bond lengths, and 1% high and 13% for 53 coordination numbers. No formation energy or thermal conductivity was compared.", "properties": {"density": {"bar": "met", "least_change_taken_as_resolved": "12%"}, "Young's modulus": {"bar": "missed, with an error in a change of 21% (23% among films), against a bar of 11% and 64% for predicting no change", "least_change_taken_as_resolved": "26%"}, "refractive index": {"bar": "missed, with an error in a change of 4.1% among films, against a bar of 3.5% and 19% for predicting no change", "least_change_taken_as_resolved": "7%"}, "dielectric constant κ": {"bar": "missed, with an error in a change of 37% (45% among films), against a bar of 15% and 90% for predicting no change", "least_change_taken_as_resolved": "57%"}, "Tauc gap": {"bar": "missed, with an error in a change of 23%, against a bar of 9% and 39% for predicting no change", "least_change_taken_as_resolved": "26%"}, "mean bond length": {"bar": "missed, with an error in a change of 2.7% among films, against a bar of 2% and 22% for predicting no change", "least_change_taken_as_resolved": "4%"}, "mean coordination number": {"bar": "missed, with an error in a change of 13% (15% among films), against a bar of 10% and 69% for predicting no change", "least_change_taken_as_resolved": "17%"}}}, "atoms_in_the_cell": {"Al": 16, "Hf": 20, "O": 64}, "density_g_per_cm3": 7.082, "youngs_modulus_gpa": 167.965, "mean_coordination": 5.694, "mean_bond_length_angstrom": 2.0, "formation_energy_ev_per_atom": -3.499, "bulk_modulus_gpa": 130.53, "shear_modulus_gpa": 65.329, "failures": [], "structure_from_the_learned_potential": {"cubic_cell_side_angstrom": 10.578, "positions_angstrom": {"Al": [[1.22, 7.037, 6.011], [9.927, 9.695, 5.503], [9.945, 2.823, 9.268], [2.646, 7.689, 8.584], [7.369, 8.813, 6.932], [10.395, 2.009, 6.545], [7.783, 3.315, 4.471], [5.515, 8.268, 3.077], [6.839, 6.112, 5.0], [6.519, 0.725, 2.336], [2.474, 2.041, 5.874], [9.189, 10.193, 8.335], [9.421, 5.024, 6.939], [8.683, 5.525, 10.296], [9.996, 7.48, 8.608], [1.285, 1.705, 0.915]], "Hf": [[6.448, 5.555, 1.937], [4.094, 10.563, 4.412], [5.621, 0.481, 8.146], [2.847, 6.061, 2.975], [3.701, 3.0, 2.28], [7.202, 0.662, 5.262], [2.807, 2.681, 8.933], [8.845, 0.433, 0.594], [4.786, 3.682, 5.383], [3.489, 5.394, 9.928], [6.521, 3.199, 10.293], [4.409, 7.345, 6.262], [0.92, 9.149, 3.201], [6.348, 8.989, 10.38], [1.072, 8.552, 0.204], [10.452, 2.077, 3.53], [8.623, 7.896, 1.816], [9.854, 5.605, 3.754], [1.967, 10.316, 7.725], [3.669, 10.484, 0.914]], "O": [[4.931, 9.021, 1.504], [9.376, 1.147, 9.305], [7.456, 1.716, 3.474], [2.133, 6.943, 10.152], [2.7, 10.087, 3.066], [7.508, 9.803, 1.674], [1.031, 7.218, 7.773], [4.727, 1.109, 2.254], [3.019, 8.658, 7.089], [9.744, 7.188, 10.476], [7.618, 0.077, 7.346], [0.178, 9.313, 9.067], [0.714, 8.579, 5.238], [9.864, 3.395, 7.561], [10.154, 1.577, 1.545], [4.549, 3.694, 9.587], [5.559, 3.699, 1.544], [6.065, 8.929, 8.339], [1.594, 10.473, 0.86], [6.904, 7.384, 0.797], [8.22, 9.475, 5.282], [10.369, 0.082, 4.015], [6.868, 5.193, 10.44], [6.704, 4.661, 3.773], [9.272, 3.685, 3.502], [3.743, 2.063, 4.434], [3.065, 4.813, 1.304], [7.225, 1.588, 0.841], [3.769, 4.409, 3.75], [8.806, 3.74, 10.189], [2.696, 9.257, 9.561], [1.827, 7.75, 2.064], [2.561, 0.255, 5.814], [8.183, 9.594, 9.813], [7.036, 7.257, 3.438], [0.927, 2.545, 5.203], [5.359, 0.251, 6.115], [2.724, 6.581, 5.201], [10.556, 5.802, 5.761], [10.354, 0.144, 6.899], [6.066, 10.167, 3.73], [1.017, 5.279, 3.172], [1.688, 2.403, 2.532], [4.44, 8.458, 4.523], [3.108, 1.92, 0.42], [6.485, 2.707, 5.605], [8.639, 5.773, 1.8], [5.259, 5.562, 5.754], [3.533, 3.15, 6.813], [8.983, 1.965, 5.4], [9.852, 7.613, 3.382], [4.783, 6.641, 2.461], [9.138, 5.885, 8.458], [6.518, 7.523, 6.128], [3.582, 0.816, 8.305], [8.994, 8.464, 7.528], [10.097, 9.323, 1.495], [4.05, 6.639, 8.306], [1.438, 1.81, 7.52], [2.163, 4.545, 8.892], [0.949, 2.541, 9.979], [5.232, 0.095, 10.175], [6.45, 2.158, 8.628], [8.214, 5.07, 5.607]]}}, "structure_relaxed_by_dft": {"cubic_cell_side_angstrom": 10.562, "positions_angstrom": {"Al": [[1.23, 7.022, 6.02], [9.907, 9.659, 5.51], [9.922, 2.823, 9.262], [2.662, 7.682, 8.59], [7.367, 8.798, 6.913], [10.375, 2.008, 6.532], [7.771, 3.314, 4.461], [5.508, 8.264, 3.071], [6.826, 6.098, 4.987], [6.509, 0.728, 2.317], [2.465, 2.035, 5.863], [9.181, 10.177, 8.323], [9.403, 5.014, 6.935], [8.664, 5.527, 10.301], [9.991, 7.471, 8.598], [1.278, 1.707, 0.918]], "Hf": [[6.428, 5.544, 1.924], [4.087, 10.558, 4.382], [5.612, 0.483, 8.124], [2.843, 6.057, 2.989], [3.684, 2.996, 2.282], [7.196, 0.66, 5.241], [2.791, 2.685, 8.916], [8.836, 0.422, 0.59], [4.769, 3.676, 5.387], [3.508, 5.388, 9.926], [6.511, 3.193, 10.269], [4.424, 7.348, 6.267], [0.906, 9.14, 3.205], [6.331, 8.969, 10.356], [1.061, 8.53, 0.213], [10.418, 2.074, 3.523], [8.6, 7.888, 1.823], [9.838, 5.597, 3.766], [1.961, 10.298, 7.705], [3.648, 10.466, 0.892]], "O": [[4.923, 9.007, 1.492], [9.37, 1.141, 9.296], [7.469, 1.707, 3.452], [2.159, 6.938, 10.159], [2.694, 10.069, 3.048], [7.487, 9.783, 1.655], [1.046, 7.207, 7.781], [4.718, 1.102, 2.259], [3.021, 8.647, 7.087], [9.747, 7.182, 10.464], [7.613, 0.075, 7.335], [0.182, 9.304, 9.053], [0.716, 8.557, 5.239], [9.846, 3.39, 7.555], [10.13, 1.582, 1.542], [4.535, 3.667, 9.581], [5.554, 3.682, 1.536], [6.054, 8.91, 8.306], [1.569, 10.462, 0.857], [6.892, 7.366, 0.791], [8.202, 9.45, 5.262], [10.347, 0.081, 4.026], [6.84, 5.193, 10.408], [6.693, 4.658, 3.762], [9.254, 3.689, 3.49], [3.732, 2.07, 4.429], [3.062, 4.81, 1.315], [7.206, 1.574, 0.824], [3.778, 4.407, 3.746], [8.782, 3.738, 10.185], [2.707, 9.249, 9.567], [1.82, 7.737, 2.079], [2.562, 0.249, 5.795], [8.172, 9.566, 9.79], [7.026, 7.245, 3.428], [0.922, 2.54, 5.188], [5.351, 0.252, 6.093], [2.728, 6.571, 5.202], [10.545, 5.792, 5.766], [10.334, 0.146, 6.886], [6.065, 10.146, 3.707], [1.019, 5.271, 3.182], [1.684, 2.394, 2.533], [4.434, 8.452, 4.52], [3.098, 1.908, 0.424], [6.468, 2.695, 5.577], [8.621, 5.763, 1.78], [5.242, 5.56, 5.74], [3.517, 3.137, 6.814], [8.964, 1.974, 5.388], [9.836, 7.594, 3.379], [4.778, 6.637, 2.453], [9.117, 5.88, 8.453], [6.522, 7.508, 6.109], [3.572, 0.819, 8.291], [8.999, 8.452, 7.498], [10.071, 9.313, 1.5], [4.071, 6.638, 8.309], [1.428, 1.805, 7.506], [2.171, 4.561, 8.88], [0.943, 2.551, 9.97], [5.227, 0.094, 10.149], [6.455, 2.159, 8.597], [8.203, 5.056, 5.598]]}}, "run_times": ["melt and quench on the learned potential PET-MAD-S 1.6, 4 runs (97 to 100 atoms): 4,028 to 4,944 s each on 4 vCPUs (AMD EPYC, Intel Xeon).", "r²SCAN+rVV10 relaxation in VASP, 6 runs (97 to 100 atoms): 232 to 399 s each on 16 vCPUs (AMD EPYC, Intel Xeon).", "r²SCAN response to a field in VASP, 4 runs (97 to 100 atoms): 766 to 1,595 s each on 16 vCPUs (AMD EPYC, Intel Xeon).", "r²SCAN+rVV10 force constants in VASP, 4 runs (97 to 100 atoms): 550 to 874 s each on 16 vCPUs (AMD EPYC, Intel Xeon).", "r²SCAN+rVV10 elastic constants in VASP, 6 runs (97 to 100 atoms): 650 to 1,843 s each on 16 vCPUs (AMD EPYC, Intel Xeon).", "HSE06 levels in VASP, 4 runs (97 to 100 atoms): 132 to 432 s each on 16 vCPUs (AMD EPYC, Intel Xeon).", "r²SCAN optical spectrum in VASP, 4 runs (97 to 100 atoms): 400 to 809 s each on 16 vCPUs (AMD EPYC, Intel Xeon).", "melt and quench on the learned potential PET-MAD-S 1.6 (with VASP's single points, to correct its pressure), 2 runs (97 to 100 atoms): 3,298 to 6,639 s each on 4 vCPUs (AMD EPYC, Intel Xeon)."]}